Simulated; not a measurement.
{"material": "amorphous Sc₀.₇Be₀.₃O₀.₈₂N₀.₃₅ on GaN", "family": "amorphous insulators on GaN and silicon carbide", "design": {"channel": "GaN", "host": "Sc", "guest": "Be", "share": 0.3, "nitrogen": 0.3}, "what": "one cell of amorphous Sc₀.₇Be₀.₃O₀.₈₂N₀.₃₅", "formula": "Be17Sc40N20O47", "method": "Quenched from the melt with the learned potential PET-MAD, which also gave the vibrations, and relaxed with its cell in r²SCAN (our DFT code). The gap with vibrations is from one snapshot, so its difference from the gap at rest is noisy. A gap is at Γ. It passes over one filled level for every 20 anions, and up to as many empty ones that are spread over fewer than ten atoms. The optical permittivity is from r²SCAN in VASP.", "check_against_measurements": {"summary": "Barriers for holes were compared with 18 photoemission values from three groups, mostly of simple oxides on GaN. A change of insulator within one group's values was 0.63 eV off, against 1.03 eV for predicting no change, but among the metal oxides alone it was hardly better than predicting no change. Barriers for electrons failed the same check (1.6 eV off, no better than no change), and oxynitrides, the interface's own dipole and the other properties are unchecked.", "properties": {"barrier for holes": {"bar": "missed, with an error in a change of 0.63 eV, where 0.5 was allowed and predicting no change gives 1.03", "least_change_taken_as_resolved": "0.65 eV"}}, "failed": {"barrier for electrons": "an error in a change of 1.63 eV, against a bar of 0.50 and 1.60 for predicting no change"}}, "known_limit": "Against 12 measured cases on GaN and SiC, ten of this method's conduction edges were within about 0.8 eV, as often high as low. MgO's was about 3 eV too low, and that of an oxide of Al and Ti 1.5 eV too high. So a change in the barrier for electrons between insulators was no better than predicting none.", "caveats": ["By our own rule, a cell is partly crystallised if its cations' strongest Bragg peak is over half a perfect crystal's. Glassy ones have 0.15 to 0.4 of it, and some lie between.", "The hybrid's gaps of these glasses can miss those of real films by about 2 eV either way. Silica's is 9.9 eV against a measured 8.9 (Afanas'ev and Stesmans, 2000), and MgO's barriers on GaN are 2.3 eV for holes and 0.1 for electrons, against a measured 1.2 and 2.8 (Supardan and colleagues, 2019)."], "quench_ps": 14.1, "partly_crystallised": false, "gap_ev": {"r2scan": 3.097, "hse06": 4.041, "dielectric_dependent_pbe0": 4.471, "dielectric_dependent_pbe0_with_vibrations": 4.403}, "cations": {"Be": {"anions_around": 3.588, "median_bond_angstrom": 1.652}, "Sc": {"anions_around": 5.725, "median_bond_angstrom": 2.144}}, "largest_force_left_ev_angstrom": 0.027, "structure_from_learned_potential": {"lattice_angstrom": [[11.243, 0.0, 0.0], [0.0, 11.243, 0.0], [0.0, 0.0, 11.243]], "sites_fractional": [["Sc", 0.8671, 0.2483, 0.711], ["O", 0.0356, 0.1185, 0.2455], ["N", 0.2647, 0.7354, 0.6489], ["O", 0.1464, 0.6361, 0.8806], ["N", 0.3856, 0.0182, 0.1207], ["O", 0.8937, 0.2122, 0.0543], ["O", 0.2081, 0.5695, 0.1434], ["Sc", 0.2171, 0.2929, 0.4113], ["N", 0.0345, 0.5794, 0.6152], ["Sc", 0.8949, 0.6691, 0.2987], ["O", 0.1538, 0.1388, 0.4725], ["N", 0.8209, 0.8354, 0.5939], ["N", 0.5404, 0.7453, 0.5196], ["N", 0.3155, 0.9079, 0.8653], ["Sc", 0.6056, 0.0996, 0.7681], ["O", 0.4849, 0.7508, 0.0422], ["Sc", 0.9083, 0.9732, 0.6849], ["Sc", 0.5035, 0.8677, 0.8889], ["Sc", 0.8249, 0.6584, 0.0362], ["Sc", 0.7327, 0.4303, 0.4901], ["O", 0.4922, 0.5744, 0.2291], ["Sc", 0.761, 0.5113, 0.8228], ["Sc", 0.7637, 0.9156, 0.2463], ["Be", 0.8919, 0.8982, 0.4757], ["Sc", 0.3206, 0.5796, 0.2818], ["Sc", 0.3898, 0.842, 0.1772], ["Be", 0.5572, 0.9713, 0.3337], ["Sc", 0.0642, 0.476, 0.2011], ["O", 0.6658, 0.9731, 0.4366], ["Be", 0.0951, 0.0166, 0.4988], ["Be", 0.7186, 0.9384, 0.901], ["Sc", 0.0312, 0.287, 0.9217], ["Sc", 0.1845, 0.0733, 0.1446], ["O", 0.8891, 0.3151, 0.5367], ["Sc", 0.9836, 0.1914, 0.4024], ["Sc", 0.865, 0.6583, 0.6039], ["Be", 0.3556, 0.3111, 0.2193], ["N", 0.9849, 0.1346, 0.8089], ["O", 0.0635, 0.9453, 0.9673], ["O", 0.4282, 0.3178, 0.8104], ["Sc", 0.5756, 0.0654, 0.0607], ["N", 0.1929, 0.9083, 0.4999], ["Be", 0.3813, 0.0292, 0.7678], ["N", 0.5556, 0.8375, 0.2572], ["Sc", 0.7396, 0.2767, 0.9682], ["O", 0.5665, 0.5031, 0.4723], ["Be", 0.7764, 0.4648, 0.1423], ["N", 0.1241, 0.9076, 0.1979], ["O", 0.303, 0.7635, 0.3103], ["N", 0.9239, 0.852, 0.3425], ["Sc", 0.6637, 0.2327, 0.2736], ["Sc", 0.9042, 0.0446, 0.9635], ["O", 0.7254, 0.0845, 0.9225], ["Be", 0.9065, 0.1309, 0.181], ["Be", 0.8003, 0.7586, 0.8286], ["N", 0.8406, 0.5682, 0.4349], ["O", 0.9726, 0.7522, 0.0539], ["O", 0.7068, 0.4043, 0.2398], ["Sc", 0.4025, 0.2339, 0.9685], ["Sc", 0.5885, 0.6751, 0.3475], ["O", 0.362, 0.3679, 0.0849], ["O", 0.2724, 0.1149, 0.7143], ["Be", 0.4148, 0.4673, 0.8009], ["Sc", 0.0278, 0.7766, 0.883], ["O", 0.2358, 0.1291, 0.9708], ["O", 0.7252, 0.5424, 0.646], ["O", 0.6287, 0.0578, 0.2319], ["Sc", 0.2261, 0.5662, 0.5914], ["Sc", 0.1527, 0.0276, 0.8298], ["Be", 0.024, 0.88, 0.0899], ["Sc", 0.543, 0.6142, 0.9362], ["O", 0.3148, 0.4053, 0.3209], ["O", 0.3665, 0.4842, 0.673], ["O", 0.056, 0.3548, 0.3401], ["O", 0.0754, 0.8869, 0.7267], ["Sc", 0.5491, 0.4183, 0.1357], ["O", 0.6763, 0.2815, 0.7884], ["O", 0.3313, 0.6039, 0.4598], ["Be", 0.5631, 0.3528, 0.7964], ["O", 0.3621, 0.2494, 0.5266], ["Sc", 0.3031, 0.7215, 0.8192], ["N", 0.8915, 0.9832, 0.1374], ["O", 0.2872, 0.1864, 0.2539], ["Sc", 0.4827, 0.3484, 0.4359], ["O", 0.4928, 0.296, 0.265], ["O", 0.1675, 0.3862, 0.5581], ["O", 0.1669, 0.3814, 0.8262], ["Sc", 0.3553, 0.7804, 0.4929], ["O", 0.4265, 0.023, 0.3727], ["Sc", 0.3327, 0.0668, 0.5298], ["O", 0.6482, 0.8987, 0.0216], ["N", 0.9011, 0.3849, 0.8323], ["Be", 0.384, 0.0839, 0.2551], ["N", 0.4691, 0.0703, 0.8926], ["O", 0.6982, 0.6975, 0.8987], ["Sc", 0.0322, 0.5218, 0.7852], ["Sc", 0.533, 0.5947, 0.6257], ["O", 0.4702, 0.0156, 0.6487], ["N", 0.9476, 0.0345, 0.5115], ["O", 0.849, 0.8869, 0.8639], ["N", 0.5806, 0.251, 0.0481], ["O", 0.7603, 0.097, 0.6626], ["O", 0.5641, 0.4891, 0.795], ["O", 0.3747, 0.5471, 0.908], ["Sc", 0.1265, 0.8061, 0.3436], ["Be", 0.1689, 0.8406, 0.6288], ["N", 0.8972, 0.651, 0.8186], ["Sc", 0.0017, 0.4719, 0.4752], ["Be", 0.6059, 0.7988, 0.1202], ["O", 0.4857, 0.7152, 0.7918], ["Be", 0.3448, 0.017, 0.9714], ["O", 0.8952, 0.5351, 0.1585], ["N", 0.643, 0.2632, 0.4558], ["Sc", 0.6369, 0.8806, 0.5915], ["O", 0.0661, 0.6146, 0.3365], ["O", 0.0957, 0.3801, 0.0582], ["Sc", 0.2307, 0.4833, 0.9932], ["Sc", 0.7533, 0.1205, 0.4857], ["Be", 0.9929, 0.9655, 0.2479], ["O", 0.6405, 0.9191, 0.7816], ["N", 0.7032, 0.4828, 0.0146], ["Sc", 0.2725, 0.3063, 0.6864], ["O", 0.8292, 0.1634, 0.3103], ["O", 0.7398, 0.7281, 0.1826]]}, "structure_after_r2scan": {"lattice_angstrom": [[11.255, 0.106, -0.048], [0.106, 11.275, 0.014], [-0.048, 0.014, 11.175]], "sites_fractional": [["Sc", 0.8658, 0.2484, 0.7093], ["O", 0.0358, 0.1179, 0.2456], ["N", 0.2626, 0.7334, 0.6493], ["O", 0.1466, 0.6364, 0.8795], ["N", 0.3852, 0.02, 0.1196], ["O", 0.8965, 0.2103, 0.0539], ["O", 0.2067, 0.571, 0.1431], ["Sc", 0.216, 0.2916, 0.4095], ["N", 0.0316, 0.5789, 0.6169], ["Sc", 0.8953, 0.6697, 0.2978], ["O", 0.1519, 0.1392, 0.474], ["N", 0.8205, 0.8362, 0.5961], ["N", 0.5413, 0.7444, 0.5188], ["N", 0.319, 0.9092, 0.8645], ["Sc", 0.6071, 0.1003, 0.7692], ["O", 0.4894, 0.7527, 0.0422], ["Sc", 0.9077, 0.9739, 0.6851], ["Sc", 0.5075, 0.8645, 0.8867], ["Sc", 0.8261, 0.6581, 0.0342], ["Sc", 0.7322, 0.4303, 0.4837], ["O", 0.4932, 0.5756, 0.2297], ["Sc", 0.7611, 0.5098, 0.8212], ["Sc", 0.7644, 0.9159, 0.2422], ["Be", 0.8908, 0.8969, 0.4763], ["Sc", 0.3219, 0.5806, 0.2812], ["Sc", 0.3952, 0.8437, 0.1795], ["Be", 0.5577, 0.9716, 0.3342], ["Sc", 0.0652, 0.4763, 0.2017], ["O", 0.6647, 0.972, 0.4377], ["Be", 0.0952, 0.0171, 0.4998], ["Be", 0.7207, 0.9383, 0.9034], ["Sc", 0.035, 0.2844, 0.9219], ["Sc", 0.184, 0.0711, 0.1435], ["O", 0.8897, 0.3168, 0.5343], ["Sc", 0.9819, 0.192, 0.4021], ["Sc", 0.8611, 0.6577, 0.6033], ["Be", 0.354, 0.3133, 0.2201], ["N", 0.9847, 0.1326, 0.8072], ["O", 0.065, 0.9441, 0.9684], ["O", 0.4294, 0.3194, 0.8143], ["Sc", 0.5759, 0.0646, 0.0602], ["N", 0.1943, 0.9087, 0.5004], ["Be", 0.3822, 0.0297, 0.7673], ["N", 0.5593, 0.8384, 0.2579], ["Sc", 0.741, 0.2767, 0.9698], ["O", 0.565, 0.5026, 0.4698], ["Be", 0.7741, 0.4669, 0.1444], ["N", 0.1233, 0.9072, 0.1991], ["O", 0.3048, 0.7638, 0.3089], ["N", 0.9237, 0.8519, 0.3423], ["Sc", 0.6617, 0.2328, 0.2709], ["Sc", 0.9054, 0.0439, 0.9631], ["O", 0.726, 0.0838, 0.9226], ["Be", 0.9071, 0.1302, 0.1805], ["Be", 0.7984, 0.76, 0.8274], ["N", 0.8366, 0.5711, 0.4328], ["O", 0.9719, 0.7522, 0.0544], ["O", 0.7063, 0.4057, 0.2425], ["Sc", 0.3993, 0.2331, 0.9704], ["Sc", 0.5931, 0.6727, 0.3478], ["O", 0.3618, 0.3689, 0.0849], ["O", 0.2734, 0.1155, 0.7146], ["Be", 0.4162, 0.4688, 0.8021], ["Sc", 0.0254, 0.7763, 0.8821], ["O", 0.232, 0.1316, 0.97], ["O", 0.7233, 0.541, 0.6444], ["O", 0.6273, 0.0579, 0.233], ["Sc", 0.225, 0.5658, 0.5909], ["Sc", 0.1539, 0.0266, 0.8288], ["Be", 0.0223, 0.8797, 0.0909], ["Sc", 0.5463, 0.6134, 0.9368], ["O", 0.3104, 0.4069, 0.3206], ["O", 0.3665, 0.482, 0.6726], ["O", 0.054, 0.3537, 0.3397], ["O", 0.0756, 0.8867, 0.7272], ["Sc", 0.548, 0.4193, 0.1363], ["O", 0.6761, 0.2804, 0.7903], ["O", 0.3307, 0.604, 0.4607], ["Be", 0.5629, 0.3526, 0.7979], ["O", 0.3615, 0.2471, 0.5265], ["Sc", 0.3037, 0.7229, 0.8204], ["N", 0.8936, 0.9831, 0.1369], ["O", 0.2863, 0.1891, 0.2518], ["Sc", 0.4813, 0.3479, 0.4381], ["O", 0.4907, 0.2981, 0.2663], ["O", 0.1677, 0.3872, 0.5573], ["O", 0.1677, 0.3806, 0.8257], ["Sc", 0.3542, 0.7783, 0.4934], ["O", 0.426, 0.0234, 0.3716], ["Sc", 0.332, 0.066, 0.529], ["O", 0.6522, 0.8996, 0.0247], ["N", 0.9005, 0.3826, 0.8331], ["Be", 0.384, 0.0862, 0.2538], ["N", 0.4693, 0.0715, 0.8927], ["O", 0.6958, 0.702, 0.8977], ["Sc", 0.0319, 0.5206, 0.7873], ["Sc", 0.5328, 0.5927, 0.6252], ["O", 0.4706, 0.0123, 0.6488], ["N", 0.9473, 0.0331, 0.5105], ["O", 0.8502, 0.886, 0.8644], ["N", 0.584, 0.2502, 0.0521], ["O", 0.7607, 0.0977, 0.6624], ["O", 0.5636, 0.4881, 0.7952], ["O", 0.3765, 0.5492, 0.9093], ["Sc", 0.1268, 0.8047, 0.3432], ["Be", 0.168, 0.8407, 0.6283], ["N", 0.8949, 0.6494, 0.8212], ["Sc", 0.0004, 0.47, 0.4767], ["Be", 0.6092, 0.798, 0.1209], ["O", 0.485, 0.7149, 0.789], ["Be", 0.3476, 0.0165, 0.9702], ["O", 0.8936, 0.5346, 0.1591], ["N", 0.6431, 0.2627, 0.4564], ["Sc", 0.6333, 0.8815, 0.5923], ["O", 0.0655, 0.6132, 0.3383], ["O", 0.0959, 0.3838, 0.0558], ["Sc", 0.2306, 0.4858, 0.9925], ["Sc", 0.7528, 0.1175, 0.4837], ["Be", 0.9936, 0.9662, 0.2494], ["O", 0.6431, 0.9199, 0.7834], ["N", 0.6991, 0.4848, 0.0153], ["Sc", 0.2741, 0.3069, 0.687], ["O", 0.8284, 0.1625, 0.3082], ["O", 0.7403, 0.7292, 0.1807]]}, "run_times": ["r²SCAN and HSE06 on the channel's crystal in our DFT code (4 atoms): 11 s on 16 vCPUs (Intel Xeon).", "melt, quench and vibrations of the glass with PET-MAD, 6 runs (124 atoms): 1,016 to 3,190 s each on 4 vCPUs (AMD EPYC, Intel Xeon).", "r²SCAN relaxation of the glass in our DFT code, 6 runs (124 atoms): 239 to 608 s each on 16 vCPUs (Intel Xeon).", "levels of the glass in our DFT code, once with HSE06 and twice with dielectric-dependent PBE0, 6 runs (124 atoms): 340 to 691 s each on 16 vCPUs (Intel Xeon).", "melt and quench of the insulator on the channel with PET-MAD, 10 runs (304 atoms): 1,452 to 1,900 s each on 16 vCPUs (AMD EPYC).", "r²SCAN relaxation of the stack in our DFT code, 10 runs (394 atoms): 352 to 1,134 s each on 16 vCPUs (Intel Xeon)."]}